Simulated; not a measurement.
{"formula": "BiSiSe3", "space_group": "R-3", "property": "electric field gradients and quadrupole couplings", "method": {"name": "r²SCAN+rVV10", "program": "dft", "known_error": "In our tests on 74 crystals, 83 quadrupole couplings of various elements lay typically 10% from the measured ones, and within 25% four times in five, though small ones can be far off."}, "notes": ["The gradients are for atoms at rest. Vzz is the tensor's principal value of largest size. A coupling is the size of eQVzz/h, for the isotope's tabulated quadrupole moment Q (Stone, IAEA, INDC(NDS)-0833, 2021, and for Bi arXiv:2503.19488). The gradients are calculated with harder PAW data than usual, which can change the gradients at elements other than Bi by about a tenth.", "Spin–orbit coupling is left out, which can move the gradients at and beside Bi. In our tests it moved some heavy elements' by next to nothing, and Bi's in Bi₂Se₃ by over half.", "The remaining notes are on the crystal's structure and ground state.", "The ground state's two gaps alone don't show whether spin–orbit coupling has inverted the bands.", "Without spin–orbit coupling, the gap in r²SCAN+rVV10 of a compound of Pb, Bi or Po can be far wider than the real one, as it is in PbTe and Bi₂Te₃.", "With spin–orbit coupling a gap in r²SCAN+rVV10 is usually too narrow, unless the bands are inverted, so it needn't be nearer the real one than the gap without."], "structure": {"cell": {"a": 6.797, "c": 20.546}, "sites": [["Bi", "6c", 0, 0, 0.167], ["Si", "6c", 0, 0, 0.4442], ["Se", "18f", 0.0017, 0.3206, 0.5908]], "relaxed_in": "r²SCAN+rVV10", "starting_structure": "a guess, made by putting other elements into another crystal's structure, and relaxing or resizing it with learned potentials"}, "values": {"sites": {"Bi": {"Vzz_1e21_V_per_m2": 7.36, "asymmetry": 0.0, "Vzz_axis": "along c", "isotope": "209Bi", "quadrupole_coupling_size_MHz": 75.1, "highest_NQR_line_MHz": 12.5}, "Si": {"Vzz_1e21_V_per_m2": -3.15, "asymmetry": 0.0}, "Se": {"Vzz_1e21_V_per_m2": 17.3, "asymmetry": 0.37}}}, "ground_state": {"method": "r²SCAN+rVV10", "program": "dft", "energy_above_hull_meV_per_atom": 0, "magnetic_order": "none"}, "notes_on_the_results": {"notes": ["By Löwdin's projections, Bi's p orbital along the axis of Vzz holds 0.75 electrons, and the two across it 0.79 each on average. These counts move charge from anions to cations, so they compare only between sites with like neighbours, and to about 0.03 electron. So small an imbalance says little about the gradient."]}, "run_times": {"this_property": ["r²SCAN+rVV10 single point with electric field gradients (10 atoms, 196 k-points, 800 eV cutoff): 80 s on 4 vCPUs (Intel Xeon).", "r²SCAN+rVV10 single point (10 atoms, 196 k-points): 38 s on 4 vCPUs (Intel Xeon).", "Together these used 7.9 vCPU-minutes."]}}